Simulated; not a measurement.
{"formula": "GaCrMoO6", "space_group": "P4_2nm", "property": "lattice thermal conductivity", "of": {"temperature_K": 300}, "method": {"name": "the phonons' Boltzmann equation with three-phonon, four-phonon and isotope scattering but none by spins, and wave-like tunnelling between branches, on forces from r²SCAN+U", "program": "The DFT code, phono3py 4.13 and FourPhonon 1.3, with our own scripts for the force constants", "known_error": "In our test of r²SCAN near 300 K on 44 crystals that are bonded in three dimensions, it lay typically 13% above single crystals' measured values and 50% above polycrystals', and one in ten was off by a factor of 2. None of those was a metal or a magnet, or held hydrogen."}, "notes": ["Cr and Mo are ordered here on sites with like surroundings, over which a real sample may mix them at random. The conductivity is the ordered model's. Scattering by disorder is left out, so the disordered alloy's may be several times lower, above all where it mixes unlike masses.", "The conductivity is a mean over directions, for the perfect lattice as it is at 0 K, whether or not that survives to this temperature.", "The force constants were fitted to the forces in 40 randomly displaced supercells, with Born charges found by perturbation theory with PBEsol+U, on the crystal as relaxed in that, with a U of 2.8 eV on Cr and 4.38 eV on Mo.", "The forces are those of the antiferromagnetic state that was calculated, at 0 K. Heat that the spins carry is left out, and so is their scattering of phonons. That scattering would lower the lattice's part, above all where the spins are disordered. In our test at 300 K, MnF₂, MnO and MnTe, and NiO and Fe₂O₃ with a U, came out at 0.7 to 1.4 times their measured conductivities, but Cr₂O₃ at 3.4 times.", "The strongest bonds set the cubic forces' share, which says little of a loosely held atom.", "The carriers' medians are weighted by the heat that each mode carries, and that of the free path needn't be the product of the other two. These medians follow whichever modes still carry the heat, so more scattering can raise them.", "Branches are counted from the lowest at each wavevector.", "The phonons' mesh has 405 wavevectors, and a listed mode's share of the heat is that of all its equivalent wavevectors together. The modes nearest Γ also stand for the longer waves that the mesh misses, so their shares, and those of the lowest frequencies, depend on the mesh.", "Tunnelling between branches is in the conductivity, and is left out of the shares of the heat and of the medians.", "The heat capacity and the diffusivity too are the vibrations' alone.", "Wavevectors q are in the reciprocal axes of the conventional cell.", "The remaining notes are on the crystal's structure and ground state.", "In our tests on oxides, the gap in r²SCAN with a U missed measured ones by 0.5 eV on average, and was about as often too wide as too narrow.", "r²SCAN+U can choose the wrong magnetic order, or give one to a crystal that really has none."], "values": {"conductivity_W_per_m_K": 8.7, "conductivity_by_axis_W_per_m_K": {"a": 9.1, "b": 9.1, "c": 7.8}, "isotopically_pure_conductivity_W_per_m_K": 8.8, "conductivity_in_100_nm_grains_W_per_m_K": 5.8, "conductivity_by_axis_within_one_100_nm_grain_W_per_m_K": {"a": 6.2, "b": 6.2, "c": 5.0}, "frequency_below_which_heat_is_carried_in_100_nm_grains_cm-1": {"50%": 115, "90%": 260}, "percent_of_heat_by_the_lowest_three_branches_in_100_nm_grains": 50, "lattice_thermal_diffusivity_mm2_per_s": 2.9, "isochoric_heat_capacity_MJ_per_m3_K": 2.94, "heat_carriers": {"median_free_path_nm": 34, "median_speed_km_per_s": 4.1, "median_lifetime_ps": 6.3, "percent_of_heat_capacity_that_carries_half_the_heat": 0.67}, "frequency_below_which_heat_is_carried_cm-1": {"50%": 84, "90%": 225}, "percent_of_heat_by_frequency_cm-1": {"0 to 50": 24, "50 to 100": 34, "100 to 150": 20, "150 to 200": 9, "200 to 250": 5, "250 to 300": 3, "over 300": 5}, "percent_of_heat_by_branch": {"1": 28, "2": 16, "3": 19, "4": 6, "5": 10, "6": 2, "7 to 54": 18}, "modes_that_carry_the_most_heat": [{"branch": 3, "at": "q = (1/9, 0, 0)", "equivalent_wavevectors": 4, "frequency_cm-1": 59, "speed_km_per_s": 7.1, "lifetime_ps": 24, "percent_of_heat": 6.4}, {"branch": 1, "at": "q = (1/9, 0, 1/5)", "equivalent_wavevectors": 8, "frequency_cm-1": 47, "speed_km_per_s": 4.1, "lifetime_ps": 38, "percent_of_heat": 5.5}, {"branch": 3, "at": "q = (0, 0, 1/5)", "equivalent_wavevectors": 2, "frequency_cm-1": 68, "speed_km_per_s": 8.8, "lifetime_ps": 27, "percent_of_heat": 5.0}, {"branch": 1, "at": "q = (1/9, 0, 0)", "equivalent_wavevectors": 4, "frequency_cm-1": 35, "speed_km_per_s": 4.3, "lifetime_ps": 48, "percent_of_heat": 4.6}, {"branch": 1, "at": "q = (1/9, 1/9, 0)", "equivalent_wavevectors": 4, "frequency_cm-1": 34, "speed_km_per_s": 2.9, "lifetime_ps": 92, "percent_of_heat": 3.4}, {"branch": 1, "at": "q = (2/9, 1/9, 0)", "equivalent_wavevectors": 8, "frequency_cm-1": 70, "speed_km_per_s": 6.0, "lifetime_ps": 11, "percent_of_heat": 2.8}, {"branch": 2, "at": "q = (1/9, 0, 0)", "equivalent_wavevectors": 4, "frequency_cm-1": 48, "speed_km_per_s": 5.8, "lifetime_ps": 16, "percent_of_heat": 2.8}, {"branch": 2, "at": "q = (1/9, 0, 1/5)", "equivalent_wavevectors": 8, "frequency_cm-1": 57, "speed_km_per_s": 5.1, "lifetime_ps": 12, "percent_of_heat": 2.7}], "heat_capacity_weighted_anharmonic_linewidth_percent_of_frequency": 2.3, "cubic_forces_at_classical_thermal_displacements_percent_of_harmonic": 14, "four_phonon_percent_of_heat_carrying_phonons_scattering": 6, "tunnelling_percent_of_conductivity": 7}, "structure": {"cell": {"a": 4.579, "c": 8.869}, "sites": [["Ga", "2a", 0, 0, 0], ["Cr", "2a", 0, 0, 0.3293], ["Mo", "2a", 0, 0, 0.6635], ["O", "4c", 0.1948, 0.1948, 0.8256], ["O", "4c", 0.1956, 0.1956, 0.5043], ["O", "4c", 0.2001, 0.2001, 0.1641]], "relaxed_in": "r²SCAN+U (U = 1 eV on Cr and 2.7 eV on Mo)", "starting_structure": "a calculated one from the Alexandria database"}, "ground_state": {"method": "r²SCAN+U", "program": "dft", "energy_above_hull_meV_per_atom": 45, "magnetic_order": "antiferromagnetic"}, "notes_on_the_results": {"notes": ["The conductivity would be 6% higher without four-phonon scattering, and 1% higher in the relaxation-time approximation.", "Our own correction for the longest sound waves, which phono3py's mesh samples poorly, gives 15% of the conductivity.", "The grains' walls are taken to scatter every phonon. The conductivity in grains includes 0.65 W/(m K) of tunnelling, which was calculated again with the walls' scattering added to the modes' widths. The values by axis within one grain include tunnelling.", "Tunnelling isn't calculated again for the mean values without four-phonon scattering and with one isotope of each element, but is held at 0.65 W/(m K).", "By the fitted force constants, the lowest optical mode at Γ is 81 cm⁻¹, moving the atoms mostly perpendicular to c, with 51% of its kinetic energy on Mo and 39% on Ga; and the lowest mode of the waves that double the cell, at Z, is 63 cm⁻¹, moving the atoms mostly perpendicular to c, with 43% of its kinetic energy on Mo, 29% on Ga, 18% on O and 10% on Cr. A mode can be low because its atoms are heavy, so these shares needn't show which atom is held most loosely.", "A separate calculation of its harmonic spectrum, by frozen waves, found no imaginary mode at its own wavevectors."]}, "run_times": {"this_property": ["Drawing of randomly displaced supercells: 2 s on 4 vCPUs (AMD EPYC).", "r²SCAN+U single point, 44 runs (spin-polarised): from 26 s (108 atoms, 2×2×2 k-mesh) to 7.5 min (180 atoms, 12 k-points) on 16 vCPUs, summing to 80 min.", "PBEsol+U single point (36 atoms, 32 k-points, spin-polarised): 24 s on 4 vCPUs (Intel Xeon).", "PBEsol+U single point (36 atoms, 147 k-points, spin-polarised): 23 s on 16 vCPUs (Intel Xeon).", "PBEsol+U relaxation (36 atoms, 32 k-points, spin-polarised, 6 steps): 17 s on 16 vCPUs (Intel Xeon).", "PBEsol+U single point with band energies, 2 runs (36 atoms, 147 k-points, spin-polarised): 23 s (bands at 10 k-points) and 42 s (bands at 39 k-points) on 16 vCPUs.", "PBEsol+U DFPT permittivity and Born charges with their ground state (36 atoms, 75 k-points, further k-points of its own for the field's response, spin-polarised): 55 s on 16 vCPUs (AMD EPYC).", "phono3py and FourPhonon, phonon Boltzmann transport with three-phonon scattering and randomly sampled four-phonon processes, after a fit of force constants to given forces (18 atoms, 405 three-phonon q-points): 2.2 min on 16 vCPUs (AMD EPYC).", "Together these used 23 vCPU-hours."]}}